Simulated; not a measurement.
{"what": "the Si 2p and O 1s XPS lines at a defect", "defect": "a dangling bond on Si, backed by three Si (a centre of the Pb family)", "place": "1.0 Å into the Si from interface 1, Si(110) under SiO₂", "stack": "SiO₂ on Si(110)", "series": ["XPS lines: the dangling bonds of one stack, in a stack of SiO₂ on Si(110)", "XPS lines: the dangling bond left at site 121 in a stack of SiO₂ on Si(110), and in stacks of the same bonding, by the channel's share of Ge"], "model": "The clean cell has 231 atoms and is 10.9 × 11.5 Å in the plane. It repeats 19 Å of Si and 12 Å of amorphous SiO₂, with no vacuum. In the plane the Si has r²SCAN's lattice constant (a = 5.444 Å). The film is one small, fully bonded network of about 2.3 g/cm³, which stands in for the glass. The channel's atoms with one, two and three bonds to O number 10, 1 and 0 at interface 1, and 10, 0 and 0 at interface 2. The cell is one of 48 networks that were annealed by switching bonds under a model of springs, with six H atoms on chosen sorts of site. The learned potential PET-MAD relaxed the lowest, and r²SCAN chose among eight for a low energy, a clean gap, a small field in the channel and a usual density. The cell was aged until 47 anneals and pushes with PET-MAD proposed nothing that r²SCAN put 0.01 eV lower. r²SCAN then relaxed its atoms and its period. A real interface has many local structures, and this is only one.", "method": "XPS binding energies by ΔSCF in VASP 6.6.1, with plane waves to 420 eV and PAW potentials, in the screened hybrid HSE06, the meta-GGA r²SCAN and the GGA PBEsol, each self-consistent. A binding energy is the total energy with one core electron taken from one atom, less the ground state's, with the atoms held. The valence electrons relax about the hole. The hole is spherical and has no spin, and the other core electrons are frozen, so there are no multiplets, spin–orbit splittings, satellites or widths. The structures were relaxed beforehand in our DFT code's HSE06. The runs have the one k-point (¼, ¼, ¼). The electron leaves the cell, and the hole's periodic images are removed by this study's own solution of Komsa and Pasquarello's model, with the layers' calculated optical permittivities. That leaves a lone hole at its nearest interface, with the thick layer on each side going on for ever, and with any layer of under 8.5 Å between them as it is. No layer has free carriers. The defect has the lowest form that a search found near its site, from starts that were built by rule or proposed by learned potentials. It's named as it was built, and its bonds show what it became. Only a few of the added and near atoms have a hole. Most near ones were picked for a bond to an added atom or for the largest change of their potential in our DFT code, so they aren't typical. Each charge has the spin that a search for lower electronic states found in our DFT code, and keeps it with the hole. Of the charges that stayed at the defect, those given are up to three that HSE06 has lowest as the Fermi level crosses the gap of Si, with the one at its top, and the neutral one of a bare O vacancy. None under −4 was tried, and those over +4 only for some impurities and added protons. The defect's own images are removed by that model too, with static permittivities, and its cell is lined up with the clean stack at the far atoms. The PAW files are H, O and Si_GW. VASP's warning from BRMIX comes once, as a charged cell's run starts from neutral atoms' densities, and is harmless there. Where mixing didn't settle, a run went on by direct minimisation, and any error from FEXCP is that first try's.", "known_errors": "Against measurements, this study's HSE06 values (r²SCAN's at metals) were off on average by 0.32 eV (28.4%) in 55 shifts of atoms at interfaces or defects (with the right sign in 50 of the 51 of 0.3 eV or more), 0.33 eV (12.1%) in 16 shifts between layers (with the right sign in 16 of the 16 of 0.3 eV or more) and 0.42 eV (42% of a typical shift of 1 eV) in 38 lines counted from another element's or from a metal's Fermi level. Our marks are 25% with nine right signs in ten for each of the first two groups, and 0.5 eV for the third. By those, the first misses. Without GeO₂'s values, whose miss led us to change Ge's PAW file, the first group was 0.29 eV (26.6%) off, and the first misses. 49 more measured values have no calculated one. A measured peak's assignment to a bonding is itself often inferred, and some were measured on another shell, as Ga's and Ge's 3d. Of the shifts in the first two groups, Si's 36 were 0.20 eV (10.8%) off; O's 12 were 0.50 eV (32.1%) off. As a test of the frozen core, HSE06's shifts between gas molecules were set against all-electron ΔSCF in PySCF: Si 2p was, on average over 5 shifts, 0.26 eV (12%) too large; O 1s was, on average over 15 shifts, 0.02 eV (1%) off. In r²SCAN, a cell of twice the area moved six shifts in three clean stacks by up to 0.04 eV (4% of a shift of 1 eV), and a 4 × 4 mesh of k-points by up to 0.01. A shift between two layers includes this model's interface dipole. Its error can only be judged from the band offsets, which have the functional's own error too. In our DFT code's HSE06 its barrier for holes from Si into amorphous SiO₂, as a mean over its interfaces, is 0.91 eV (20%) under the median of 4 laboratories' measurements. Over this study's defects the size checks average 0.02, 0.03 and 0.07 eV at charges 0, ±1 and ±2 (about 9, 3 and 6% of the initial-state changes), though far-reaching forms have none. At ±3 and ±4, where few have one, the correction for the defect's images averages 0.4 eV (25%). No higher charge has one, so those are the least sure. ", "notes": ["An unpaired electron splits the lines of the atoms that it lies on, and the values are of the mean.", "No value is given where it wasn't run, as r²SCAN's hole had drawn electrons into an empty level. That is so in HSE06 for Si110 in charge +1 and Si110 in charge 0.", "No value is given where the hole pulls an empty level under the filled ones, and draws electrons into it, which sudden photoemission need not do. That is so in r²SCAN and PBEsol for Si110 in charge +1 and Si110 in charge 0.", "No value is given where the far atoms' levels don't move as a lone hole would move them, so that its images can't be removed. That is so in r²SCAN and PBEsol for O179 in charge +1."], "conventions": "A shift is positive where the binding energy is higher, and counts from a layer's mean line in the clean stack: Si 2p from that of the Si and O 1s from that of the amorphous SiO₂. A mean line is that of the layer's regular inner atoms, with their mean initial state and the mean screening of up to three of them. A shift's initial-state part is that of the core's Kohn–Sham level in the ground state, and its final-state part is the rest, which comes from how the hole is screened. Each binding energy is calculated as a difference from the same line in a gas, and put on an absolute scale by the measured Si 2p at 107.3 eV in SiH₄ (as given in Ozaki, arXiv:1607.05544, 2016) and O 1s at 539.9 eV in H₂O (as given in Huang, J. Chem. Theory Comput., 20, 7990, 2024). A shift uses no measured value. The valence edge of Si is its bulk's, at the layer's middle in the clean stack, in each functional's own bands, and a crystal's includes spin–orbit coupling. Its distance from this cell's last filled level is our DFT code's, with r²SCAN's for PBEsol. A measurement from the Fermi level is higher by that level's height over the edge. An IAO charge is an atom's charge in our DFT code's intrinsic atomic orbitals, in HSE06, without the hole. Atoms keep their numbers in the clean stack. A depth counts from the plane that divides two layers, which an interface's own atoms can lie on either side of. Both interfaces are Si(110) under SiO₂. Added atoms follow the last. A change is an atom's binding energy with the defect, less its own in the clean stack. Places in Å count from the defect's centre, with z across the layers. A size check is what a cell of twice the area, relaxed again, would add to a line's initial-state part, going by the potential at that atom in our DFT code's HSE06. The values don't include it.", "mean_lines_of_the_clean_stack": [{"line": "Si 2p", "layer": "Si", "inner_atoms": 72, "of_which_a_hole_counts_in_the_mean": 1, "shift_eV": "the zero", "Si 2p binding energy from the valence edge of Si, eV": {"HSE06": 99.14, "r²SCAN": 99.28, "PBEsol": 99.59}, "standard_deviation_of_their_initial_state_shifts_in_PBEsol_eV": 0.04, "slope_of_the_layer's_initial_state_shifts_along_z_in_PBEsol_eV_per_nm": 0.02, "part of the line that is screening by the other layers, in the continuum model, eV": 0.02}, {"line": "Si 2p", "layer": "amorphous SiO₂", "inner_atoms": 17, "of_which_a_hole_counts_in_the_mean": 3, "shift_eV": {"HSE06": 3.9, "r²SCAN": 4.02, "PBEsol": 3.65}, "Si 2p binding energy from the valence edge of Si, eV": {"HSE06": 103.04, "r²SCAN": 103.3, "PBEsol": 103.24}, "standard_deviation_of_their_initial_state_shifts_in_PBEsol_eV": 0.13, "slope_of_the_layer's_initial_state_shifts_along_z_in_PBEsol_eV_per_nm": 0.04, "part of the line that is screening by the other layers, in the continuum model, eV": -0.26}, {"line": "O 1s", "layer": "amorphous SiO₂", "inner_atoms": 34, "of_which_a_hole_counts_in_the_mean": 3, "shift_eV": "the zero", "O 1s binding energy from the valence edge of Si, eV": {"HSE06": 532.06, "r²SCAN": 532.38, "PBEsol": 532.55}, "standard_deviation_of_their_initial_state_shifts_in_PBEsol_eV": 0.11, "slope_of_the_layer's_initial_state_shifts_along_z_in_PBEsol_eV_per_nm": 0.04, "part of the line that is screening by the other layers, in the continuum model, eV": -0.22}], "the_same_atoms_in_the_clean_stack": [{"atom": "Si110", "place": "0.9 Å into the Si from interface 1", "bonds_angstrom": {"H121": 1.492, "Si120": 2.344, "Si111": 2.349, "Si99": 2.364}, "iao_charge": 0.02, "Si 2p shift, eV": {"HSE06": 0.02, "r²SCAN": 0.05, "PBEsol": 0.0}, "parts_of_PBEsol's_shift_eV": {"initial_state": -0.31, "final_state": 0.31}}, {"atom": "O179", "place": "0.5 Å into the amorphous SiO₂ from interface 1", "bonds_angstrom": {"Si137": 1.615, "Si120": 1.654}, "bond_angles_degrees": [135], "iao_charge": -0.89, "O 1s shift, eV": {"HSE06": -1.0, "r²SCAN": -1.01, "PBEsol": -1.0}, "parts_of_PBEsol's_shift_eV": {"initial_state": 0.02, "final_state": -1.02}}], "with_the_defect": [{"charge": "+1", "net_spin_moment_mu_B": 0, "Fermi levels at which our DFT code's HSE06 has it lowest of the charges that stayed at the defect, in eV over the valence edge of Si where that layer comes nearest, in a gap of 1.13 eV": [0.0, 0.08], "place": "1.3 Å into the Si from interface 1", "atoms_with_a_hole": [{"atom": "Si110", "which": "0.0 Å from the defect's centre", "place": "1.3 Å into the Si from interface 1", "bonds_angstrom": {"Si120": 2.316, "Si111": 2.317, "Si99": 2.322}, "bond_angles_degrees": [117, 117, 120], "iao_charge": 0.13, "size_check_eV": 0.03}, {"atom": "O179", "which": "3.3 Å from the defect's centre", "place": "0.5 Å into the amorphous SiO₂ from interface 1", "bonds_angstrom": {"Si137": 1.624, "Si120": 1.637}, "bond_angles_degrees": [135], "iao_charge": -0.89, "O 1s shift, eV": {"HSE06": -0.54}, "change_eV": {"HSE06": 0.46}, "size_check_eV": 0.01}], "near_atoms_angstrom": {"Si110": [0.0, 0.0, 0.0], "Si120": [1.11, 2.0, 0.37], "Si111": [1.1, -2.01, 0.38], "Si99": [-1.65, -0.01, -1.63], "O179": [2.0, 1.94, 1.74], "O170": [2.07, -2.03, 1.69], "Si102": [2.39, -1.84, -1.61], "Si98": [2.41, 1.93, -1.62], "Si86": [-0.3, 0.02, -3.57], "Si115": [-0.42, -3.78, 0.54], "Si114": [-0.38, 3.83, 0.34], "Si97": [-2.93, 1.96, -1.69], "Si100": [-3.07, -1.9, -1.53], "Si92": [1.02, -1.9, -3.51], "O227": [-1.26, -3.43, 1.92], "Si88": [1.02, 1.96, -3.51], "Si101": [3.84, 0.04, -1.6]}, "PBEsol's initial-state changes of the near atoms' lines, with no hole, eV": {"Si110 2p": 1.16, "Si120 2p": 0.56, "Si111 2p": 0.58, "Si99 2p": 0.51, "O179 1s": 0.45, "O170 1s": 0.45, "Si102 2p": 0.49, "Si98 2p": 0.44, "Si86 2p": 0.42, "Si115 2p": 0.41, "Si114 2p": 0.42, "Si97 2p": 0.34, "Si100 2p": 0.32, "Si92 2p": 0.31, "O227 1s": 0.33, "Si88 2p": 0.3, "Si101 2p": 0.3}}, {"charge": "0", "net_spin_moment_mu_B": 1, "hirshfeld_spins_in_dft's_HSE06": {"Si110": 0.57}, "Fermi levels at which our DFT code's HSE06 has it lowest of the charges that stayed at the defect, in eV over the valence edge of Si where that layer comes nearest, in a gap of 1.13 eV": [0.08, 0.92], "place": "1.0 Å into the Si from interface 1", "atoms_with_a_hole": [{"atom": "Si110", "which": "0.0 Å from the defect's centre", "place": "1.0 Å into the Si from interface 1", "bonds_angstrom": {"Si120": 2.328, "Si111": 2.336, "Si99": 2.342}, "bond_angles_degrees": [110, 111, 112], "iao_charge": -0.09, "size_check_eV": 0.0}, {"atom": "O179", "which": "3.3 Å from the defect's centre", "place": "0.5 Å into the amorphous SiO₂ from interface 1", "bonds_angstrom": {"Si137": 1.615, "Si120": 1.652}, "bond_angles_degrees": [135], "iao_charge": -0.89, "O 1s shift, eV": {"HSE06": -1.0, "r²SCAN": -1.02, "PBEsol": -1.03}, "parts_of_PBEsol's_shift_eV": {"initial_state": 0.03, "final_state": -1.06}, "change_eV": {"HSE06": 0.0, "r²SCAN": -0.01, "PBEsol": -0.02}, "parts_of_PBEsol's_change_eV": {"initial_state": 0.01, "final_state": -0.03}, "size_check_eV": 0.0}], "near_atoms_angstrom": {"Si110": [0.0, 0.0, 0.0], "Si120": [1.3, 1.93, 0.06], "Si111": [1.29, -1.95, 0.06], "Si99": [-1.39, -0.02, -1.88], "O179": [2.22, 1.94, 1.43], "O170": [2.26, -2.03, 1.38], "Si102": [2.62, -1.88, -1.89], "Si98": [2.63, 1.92, -1.9], "Si115": [-0.18, -3.76, 0.22], "Si114": [-0.13, 3.8, 0.02], "Si86": [-0.09, 0.0, -3.83], "Si97": [-2.7, 1.93, -1.99], "Si100": [-2.84, -1.88, -1.84], "O227": [-1.04, -3.44, 1.6], "O186": [-3.16, 2.15, 1.34], "O226": [-1.06, 3.75, 1.37], "O197": [-3.3, -2.11, 1.45]}, "PBEsol's initial-state changes of the near atoms' lines, with no hole, eV": {"Si110 2p": 0.12, "Si120 2p": 0.02, "Si111 2p": 0.03, "Si99 2p": 0.01, "O179 1s": 0.01, "O170 1s": 0.02, "Si102 2p": 0.03, "Si98 2p": 0.02, "Si115 2p": 0.0, "Si114 2p": 0.0, "Si86 2p": 0.01, "Si97 2p": -0.01, "Si100 2p": -0.01, "O227 1s": 0.0, "O186 1s": 0.0, "O226 1s": 0.0, "O197 1s": 0.0}}, {"charge": "−1", "net_spin_moment_mu_B": 0, "Fermi levels at which our DFT code's HSE06 has it lowest of the charges that stayed at the defect, in eV over the valence edge of Si where that layer comes nearest, in a gap of 1.13 eV": [0.93, 1.13], "place": "0.6 Å into the Si from interface 1", "atoms_with_a_hole": [{"atom": "Si110", "which": "0.0 Å from the defect's centre", "place": "0.6 Å into the Si from interface 1", "bonds_angstrom": {"Si120": 2.349, "Si111": 2.36, "Si99": 2.373}, "bond_angles_degrees": [99, 100, 101], "iao_charge": -0.35, "Si 2p shift, eV": {"HSE06": -1.55, "r²SCAN": -1.5, "PBEsol": -1.33}, "parts_of_PBEsol's_shift_eV": {"initial_state": -1.38, "final_state": 0.05}, "change_eV": {"HSE06": -1.57, "r²SCAN": -1.55, "PBEsol": -1.32}, "parts_of_PBEsol's_change_eV": {"initial_state": -1.07, "final_state": -0.25}, "size_check_eV": 0.01}, {"atom": "O179", "which": "3.3 Å from the defect's centre", "place": "0.4 Å into the amorphous SiO₂ from interface 1", "bonds_angstrom": {"Si137": 1.606, "Si120": 1.669}, "bond_angles_degrees": [137], "iao_charge": -0.9, "O 1s shift, eV": {"HSE06": -1.58, "r²SCAN": -1.57, "PBEsol": -1.49}, "parts_of_PBEsol's_shift_eV": {"initial_state": -0.45, "final_state": -1.04}, "change_eV": {"HSE06": -0.59, "r²SCAN": -0.56, "PBEsol": -0.49}, "parts_of_PBEsol's_change_eV": {"initial_state": -0.47, "final_state": -0.02}, "size_check_eV": 0.0}], "near_atoms_angstrom": {"Si110": [0.0, 0.0, 0.0], "Si120": [1.48, 1.8, -0.3], "Si111": [1.47, -1.83, -0.29], "Si99": [-1.05, -0.02, -2.13], "O179": [2.45, 1.9, 1.05], "O170": [2.48, -2.01, 1.02], "Si115": [0.08, -3.73, -0.15], "Si114": [0.14, 3.75, -0.34], "O227": [-0.81, -3.47, 1.23], "O186": [-2.96, 2.18, 1.0], "Si100": [-2.55, -1.85, -2.19], "Si97": [-2.42, 1.89, -2.34], "O197": [-3.08, -2.13, 1.1], "O226": [-0.81, 3.72, 1.01], "Si102": [2.84, -1.87, -2.21], "Si98": [2.85, 1.9, -2.23], "Si86": [0.14, 0.0, -4.14]}, "PBEsol's initial-state changes of the near atoms' lines, with no hole, eV": {"Si110 2p": -1.07, "Si120 2p": -0.55, "Si111 2p": -0.51, "Si99 2p": -0.48, "O179 1s": -0.47, "O170 1s": -0.44, "Si115 2p": -0.4, "Si114 2p": -0.4, "O227 1s": -0.35, "O186 1s": -0.35, "Si100 2p": -0.35, "Si97 2p": -0.35, "O197 1s": -0.32, "O226 1s": -0.35, "Si102 2p": -0.38, "Si98 2p": -0.4, "Si86 2p": -0.41}}], "agreement_of_the_functionals_on_the_changes": {"margin": 0.1, "all methods": {"on_each_atom's_sign": {"agree": 2, "disagree": 0, "too_close_to_tell": 1}, "on_each_pair's_order": {"agree": 3, "disagree": 0}}, "r²SCAN against HSE06": {"on_each_atom's_sign": {"agree": 2, "disagree": 0, "too_close_to_tell": 1}, "on_each_pair's_order": {"agree": 3, "disagree": 0}, "mean_difference": 0.0133, "mean_absolute_difference_as_percent_of_the_mean_size": 2.8, "mean_absolute_difference_in_changes_between_atoms_as_percent_of_their_mean_size": 2.5}, "PBEsol against HSE06": {"on_each_atom's_sign": {"agree": 2, "disagree": 0, "too_close_to_tell": 1}, "on_each_pair's_order": {"agree": 3, "disagree": 0}, "mean_difference": 0.11, "mean_absolute_difference_as_percent_of_the_mean_size": 17.1, "mean_absolute_difference_in_changes_between_atoms_as_percent_of_their_mean_size": 17.2}}, "median minutes for one hole on 32 CPUs, with each functional starting from the last one's orbitals": {"PBEsol": 3.4, "r²SCAN": 4.2, "HSE06": 13.1}, "run_times": ["single points of the ground state in VASP, in PBEsol, then r²SCAN, then HSE06, 4 runs (230 to 231 atoms): 1,299 to 4,079 s each on 32 vCPUs (AMD EPYC, Intel Xeon).", "single points with a core hole in VASP, in PBEsol, then r²SCAN, then HSE06, 13 runs (230 to 231 atoms): 803 to 2,482 s each on 32 vCPUs (AMD EPYC, Intel Xeon).", "single points with a core hole in VASP, in PBEsol, then r²SCAN, 2 runs (230 atoms): 589 to 827 s each on 32 vCPUs (AMD EPYC)."]}